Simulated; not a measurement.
{"series": "Ions by the loss of Me from AlMeₙ(NH3), in the gas", "what_changes": "the number of Me ligands, n", "about": "These values are gathered from the members' own records, and the series may have further members that aren't given here. A pair of members is compared in the methods that have both. The methods disagree on it if two put it in opposite orders, each by more than any stated margin, and it's otherwise too close to tell if one is within that margin. Signs are counted likewise. A percentage is null where the mean size is within the margin. Agreement between methods doesn't show that they're right.", "quantities": [{"quantity": "the threshold at 0 K of dissociative attachment, with the electron on what is lost, in eV"}, {"quantity": "the threshold at 0 K of dissociative ionisation, in eV", "methods_and_checks": ["A threshold is the least energy that an electron has to bring for the parts at rest, with no barrier or resonance calculated, and a negative one means that the step gives out energy. Single points in PySCF, in a triple-zeta basis with diffuse functions (quadruple zeta for CCSD(T)), on ωB97X-D3(BJ) structures, with a shared spin–orbit shift and, unless the value is vertical, zero-point energy. A member may never have been made. Each ion has the lowest form that any start reached. Other isomers weren't searched for, and may lie lower. The check that follows covers only the members that are marked as within it. On 16 measured thresholds of dissociative ionisation (of halomethanes, three hydrides and three carbonyls), ωB97M-V is off by a mean of 0.25 eV (2.1%), which passes the limit of 3% that was set beforehand, as do its trends."], "members": [{"member": "e⁻ + AlMe(NH3) → Al(NH3)⁺ + CH3 + 2 e⁻", "ωB97M-V": 7.76, "PBE0-D3(BJ)": 7.89, "r²SCAN-D4": 7.85, "B2GP-PLYP-D3(BJ)": 7.77, "CCSD(T)": 7.92}, {"member": "e⁻ + AlMe2(NH3) → AlMe(NH3)⁺ + CH3 + 2 e⁻", "ωB97M-V": 8.49, "PBE0-D3(BJ)": 8.51, "r²SCAN-D4": 8.43, "B2GP-PLYP-D3(BJ)": 8.44, "CCSD(T)": 8.62}, {"member": "e⁻ + AlMe3(NH3) → AlMe2(NH3)⁺ + CH3 + 2 e⁻", "ωB97M-V": 8.53, "PBE0-D3(BJ)": 8.46, "r²SCAN-D4": 8.38, "B2GP-PLYP-D3(BJ)": 8.45, "CCSD(T)": 8.59}], "agreement": {"margin": 0.05, "all methods": {"on_each_member's_sign": {"agree": 3, "disagree": 0}, "on_each_pair's_order": {"agree": 2, "disagree": 0, "too_close_to_tell": 1}}, "PBE0-D3(BJ) against ωB97M-V": {"on_each_member's_sign": {"agree": 3, "disagree": 0}, "on_each_pair's_order": {"agree": 2, "disagree": 0, "too_close_to_tell": 1}, "mean_difference": 0.0267, "mean_absolute_difference_as_percent_of_the_mean_size": 0.9, "mean_absolute_difference_in_changes_between_members_as_percent_of_their_mean_size": 26.0}, "r²SCAN-D4 against ωB97M-V": {"on_each_member's_sign": {"agree": 3, "disagree": 0}, "on_each_pair's_order": {"agree": 2, "disagree": 0, "too_close_to_tell": 1}, "mean_difference": -0.04, "mean_absolute_difference_as_percent_of_the_mean_size": 1.2, "mean_absolute_difference_in_changes_between_members_as_percent_of_their_mean_size": 31.2}, "B2GP-PLYP-D3(BJ) against ωB97M-V": {"on_each_member's_sign": {"agree": 3, "disagree": 0}, "on_each_pair's_order": {"agree": 2, "disagree": 0, "too_close_to_tell": 1}, "mean_difference": -0.04, "mean_absolute_difference_as_percent_of_the_mean_size": 0.6, "mean_absolute_difference_in_changes_between_members_as_percent_of_their_mean_size": 11.7}, "CCSD(T) against ωB97M-V": {"on_each_member's_sign": {"agree": 3, "disagree": 0}, "on_each_pair's_order": {"agree": 2, "disagree": 0, "too_close_to_tell": 1}, "mean_difference": 0.117, "mean_absolute_difference_as_percent_of_the_mean_size": 1.4, "mean_absolute_difference_in_changes_between_members_as_percent_of_their_mean_size": 13.0}}}, {"quantity": "the threshold at 0 K of dissociative attachment, with the electron on what remains, in eV"}]}